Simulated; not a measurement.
{"formula": "Ti3Ta2NbC6", "space_group": "C2/m", "property": "optical response and colour of a metal", "method": {"name": "r²SCAN", "program": "dft", "known_error": "In our tests on 21 metals, its reflectance near 633 nm missed the measured one by 4 percentage points in the median, but by 19 to 28 in copper, TiN and AuAl₂, and in an earlier test by 38 in VN."}, "notes": ["The spectrum is that of independent particles, without local fields or spin–orbit coupling. The free electrons' damping isn't calculated, but taken as 0.1 eV. The transitions between bands are smeared by 0.1 eV, and their lifetimes, which would smooth peaks and dips, are left out.", "A reflectance is a flat surface's at normal incidence, and the colour is that of its mirror reflection in daylight. They and ε are means over polarisations. The film is free-standing and has that mean ε, and the sunlight is AM1.5G. The sphere is far smaller than the wavelength, and a value for a range is a mean over photon energy. The dip is the lowest clear local minimum from 390 to 750 nm, and its place is only rough.", "The lowest plasmon is taken as the first energy at which ε₁ rises through zero with an ε₂ under 2, or under 5 if that zero is sharp. The strongest peak of energy loss can lie far higher. Over 8 eV ε₁ often grazes zero, so the plasmon can be many eV wide, and another zero could have counted. Its energy hasn't been tested against measurement."], "values": {"unscreened_plasma_energy_of_free_electrons_eV": 5.9, "least_unscreened_plasma_energy_over_polarisations_eV": 5.64, "polarisation_of_plasmon_and_onset": "none, as they are those of the mean ε", "lowest_plasmon_eV": 11.51, "interband_onset_eV": null, "reflectance_percent": {"450 nm": 40, "550 nm": 32, "633 nm": 31, "650 nm": 32}, "permittivity_at_633_nm": {"ε1": 4.1, "ε2": 7.6}, "dip_in_reflectance": {"wavelength_nm": 610, "reflectance_percent": 31}, "interband_ε2": {"0.5 eV": 21, "0.75 eV": 9.5, "1 eV": 7.2, "1.25 eV": 7.0, "1.5 eV": 7.5, "2 eV": 7.1, "3 eV": 14, "5 eV": 11}, "colour_CIELAB": {"L*": 64, "a*": 2, "b*": -9, "C*": 9}, "sunlight_absorbed_by_an_opaque_piece_percent": 47, "daylight_through_a_10_nm_film_percent": 45, "width_of_hyperbolic_range_eV": 0.0, "absorption_of_a_small_sphere_in_water_um2_per_um3": {"400 to 700 nm": 11, "700 to 1350 nm": 12}, "mean_interband_ε2_from_800_to_2500_nm": 9.0}, "structure": {"cell": {"a": 5.399, "b": 9.348, "c": 5.383, "beta": 109.55}, "sites": [["Ti", "2a", 0, 0, 0], ["Ti", "4g", 0, 0.3333, 0], ["Ta", "4h", 0, 0.167, 0.5], ["Nb", "2d", 0, 0.5, 0.5], ["C", "4i", 0.2495, 0, 0.7541], ["C", "8j", 0.2477, 0.1677, 0.2462]], "relaxed_in": "r²SCAN", "starting_structure": "a calculated one from the Alexandria database"}, "ground_state": {"method": "r²SCAN", "program": "dft", "energy_above_hull_meV_per_atom": 8, "magnetic_order": "none"}, "notes_on_the_results": {"notes": ["The free electrons' plasma energy is 5.90 eV (6.1 nearly perpendicular to the ab plane, 5.9 at 3° from a and 5.6 along b). The mean ε₁ first rises through zero at 1.66 eV, but with an ε₂ of 8.4 that is too damped to count as a plasmon. The lowest zero that is sharp, or has little loss, is the plasmon at 11.51 eV.", "Up to 8 eV, the mean ε₂ of the transitions between bands has a local peak of 19 at 3.5 eV. It is already over 1 at 0.3 eV, the lowest energy that is looked at, so no onset is given. A clear window, in which it stays under 1 just above the plasmon, is looked for only where the plasmon lies under 5 eV.", "Between 0.5 and 5 eV, a small sphere of it in water absorbs with its most prominent peak at 1.53 eV, where its cross-section for each volume is 19 μm² per μm³ and ε is −2.4 + 8.3i for the polarisation that absorbs most. By 5 eV that cross-section has risen further, to 41. The sphere's plasmon needs ε₁ near −3.5 and a small ε₂.", "From 6.02 eV to 6.10 eV, ε₁ is negative for one polarisation and positive for another. But to count as hyperbolic it has to be larger in size than ε₂ in both, and no such range is 0.05 eV wide. Within that stretch it comes nearest at 6.06 eV, where ε is −0.16 + 11i nearly perpendicular to the ab plane and 0.15 + 11i at 3° from a."]}, "run_times": {"this_property": ["r²SCAN single point with independent-particle optics (12 atoms, 8×8×8 k-mesh, 124 bands, k·p interpolation between the k-points): 70 s on 16 vCPUs (AMD EPYC)."]}}